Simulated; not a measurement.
{"formula": "ScFe4B", "space_group": "P6/mmm", "property": "relaxed structure and formation energy", "method": {"name": "r²SCAN", "program": "dft", "known_error": "On magnetic metals in our tests, it missed measured formation enthalpies by 0.08 eV per atom and volumes by 2% on average. Its competing phases and elements may have used any of our builds. Put on one zero, their energies agreed within 0.13 meV per atom in nine of ten, but about one magnetic run in fifty ended in another state."}, "notes": ["A learned potential took the relaxation's first steps, and DFT finished it. No distortion of lower symmetry was looked for, except any that an order of spins or orbitals brings, so the crystal may be unstable against one.", "The hull is built from a list of measured and predicted phases of these elements, in the same method. Most of those were relaxed by a learned potential and then loosely by DFT, which in a few left the potential's cell as it was.", "In our tests the cohesive energies of 22 transition metals missed by 0.4 eV per atom on average, and a compound carries its elements' errors in proportion.", "The states at the Fermi level are averaged over about 0.1 eV.", "A label such as Sc1 counts that element's sites, in the structure's order.", "The formation energy is relative to hcp Sc (ferromagnetic in r²SCAN, unlike the real metal; the moments lower that metal by about 40 meV per Sc atom), ferromagnetic bcc Fe and α-rhombohedral B.", "Our list of phases has no other structure of this formula, so none was compared.", "r²SCAN puts the magnetic metals Cr, Fe and Co too low in energy beside many of their compounds, so one that has been made can seem unstable, most of all where that element is among its competing phases. In our tests, the formation energies of CoSb, Co₂P, Zr₂Co, HfCo₂, FeGe, FeSi and Cr₃Si lay about 0.1 to 0.2 eV per atom above measured ones, but those of Pt's alloys with Cr or Fe (CrPt₃, FePt, FePt₃ and Fe₃Pt) lay about as far below.", "r²SCAN can give a metal moments that are too large, or that the real one lacks, and can choose the wrong order."], "values": {"formation_energy_eV_per_atom": -0.181, "energy_above_hull_meV_per_atom": 87, "cohesive_energy_eV_per_atom": 4.99, "band_gap_eV": 0.0, "states_at_fermi_level_per_eV_per_atom": 0.38, "unenhanced_sommerfeld_coefficient_mJ_per_K2_per_mol_of_atoms": 0.89, "density_g_per_cm3": 6.26, "volume_Å3_per_atom": 12.35, "magnetic_order": "ferromagnetic", "kind_of_order_is_decided_in_this_method": true, "net_moment_μB_per_formula_unit": 8.26, "dimensions_of_bonding": 3, "is_polar": false, "nearest_neighbours_Å": {"Fe–B": 2.07, "Fe–Fe": 2.45, "Sc–B": 2.86, "Sc–Fe": 2.86}, "neighbours": {"Sc1": "18 Fe (6 at 2.86 and 12 at 3.18 Å) and 2 Sc at 3.49 Å", "Sc2": "6 B at 2.86 Å, 12 Fe at 2.89 Å and 2 Sc at 3.49 Å", "Fe1": "9 Fe (6 at 2.45 and 3 at 2.86 Å) and 3 Sc at 2.86 Å", "Fe2": "2 B at 2.07 Å (87° apart), 6 Fe (2 at 2.45 and 4 at 2.47 Å) and 4 Sc (2 at 2.89 and 2 at 3.18 Å) [1 more Fe at 3.00 Å]", "B": "6 Fe at 2.07 Å and 3 Sc at 2.86 Å"}, "lowest_mixture_of_other_formulas": [{"formula": "Sc6Fe23", "space_group": "Fm-3m", "share_of_atoms": 0.403, "formation_energy_eV_per_atom": -0.105, "structure_is_by_analogy": true}, {"formula": "Fe", "share_of_atoms": 0.347}, {"formula": "ScB2", "space_group": "P6/mmm", "share_of_atoms": 0.25, "formation_energy_eV_per_atom": -0.903, "structure_is_from": "the Materials Project"}], "energy_above_that_mixture_meV_per_atom": 87}, "structure": {"cell": {"a": 4.95, "c": 6.983}, "sites": [["Sc", "1a", 0, 0, 0], ["Sc", "1b", 0, 0, 0.5], ["Fe", "2c", "1/3", "2/3", 0], ["Fe", "6i", 0.5, 0, 0.2854], ["B", "2d", "1/3", "2/3", 0.5]], "relaxed_in": "r²SCAN", "before_relaxation": {"source": "a calculated one from the Alexandria database", "space_group": "P6/mmm", "cell": {"a": 4.915, "c": 6.986}, "sites": [["Sc", "1a", 0, 0, 0], ["Sc", "1b", 0, 0, 0.5], ["Fe", "2c", "1/3", "2/3", 0], ["Fe", "6i", 0.5, 0, 0.2859], ["B", "2d", "1/3", "2/3", 0.5]]}}, "notes_on_the_results": {"notes": ["The relaxed crystal is itself among the listed phases, one built by analogy with a form of LuFe₄B."]}, "run_times": {"relaxation_and_ground_state": ["The learned potential PET-OMat, first guess at the structure, which DFT may not use (12 atoms): 7 s on 4 vCPUs (Intel Xeon).", "r²SCAN single point, 5 runs (12 atoms, spin-polarised): from 13 s (100 k-points) to 59 s (245 k-points, light settings) on 4 vCPUs, summing to 2.6 min.", "r²SCAN relaxation, 3 runs (spin-polarised): from 10 s (12 atoms, 384 k-points, 6 steps) to 85 s (24 atoms, 144 k-points, 8 steps) on 16 vCPUs (AMD EPYC), summing to 2.0 min.", "r²SCAN single point, 12 runs (12 atoms, light settings): from 6 s (245 k-points) to 39 s (245 k-points, spin-polarised) on 4 vCPUs, summing to 3.2 min.", "r²SCAN single point, 9 runs (spin-polarised): from 7 s (24 atoms, 147 k-points, light settings) to 63 s (48 atoms, 98 k-points, light settings) on 16 vCPUs, summing to 4.0 min.", "r²SCAN single point with band energies (12 atoms, 700 k-points, bands at 146 k-points, spin-polarised): 13 s on 16 vCPUs (AMD EPYC).", "Together these used 2.1 vCPU-hours."]}}